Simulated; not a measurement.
{"formula": "Sr2GdIrO6", "space_group": "C2/m", "property": "band gap", "method": {"name": "HSE06, without phonons or spin–orbit coupling", "program": "our DFT code", "known_error": "In our one test on a magnet of a 4d or 5d metal HSE06's gap was about 2 eV wider than the measured one, and in 44 magnetic insulators of 3d metals it missed by 0.7 eV on average."}, "notes": ["The least direct gap is taken within one spin.", "HSE06's band edges were sought on its k-mesh, at points where the ground state's bands lie at or near their edges, and where its own levels pointed to a narrower gap. So a place that symmetry doesn't fix is usually taken from those bands, and is only rough.", "HSE06 with spin–orbit coupling isn't set up here for magnets.", "Spin–orbit coupling, which is left out, may change this gap.", "Coordinates of k are in the reciprocal axes of the conventional cell.", "The remaining notes are on the crystal's structure and ground state.", "Without a U, r²SCAN can turn an insulating oxide or halide with moments into a metal.", "The magnetic orders were compared without spin–orbit coupling, which is strong on Ir, and can change which is lowest.", "r²SCAN can give a metal moments that are too large, or that the real one lacks, and can choose the wrong order."], "caution": "Some of these results are doubtful; see the notes after them.", "values": {"band_gap_eV": 0.77, "gap_type": "indirect", "valence_top_at": "near k = (0, 0.4, 0.4)", "conduction_bottom_at": "near k = (0.2, 0.2, −0.2)", "least_direct_gap_eV": 0.95, "least_direct_gap_at": "near k = (0.25, 0.43, −0.35)", "band_gap_with_spin_orbit_eV": null}, "structure": {"cell": {"a": 9.979, "b": 5.809, "c": 5.892, "beta": 124.91}, "sites": [["Sr", "4i", 0.2455, 0, 0.7333], ["Gd", "2a", 0, 0, 0], ["Ir", "2d", 0, 0.5, 0.5], ["O", "4i", 0.2699, 0, 0.1878], ["O", "8j", 0.0458, 0.263, 0.3143]], "relaxed_in": "r²SCAN", "starting_structure": "a calculated one, made by putting other elements into a structure from the Materials Project or the Crystallography Open Database and relaxing it with the learned potential PET-OMat"}, "ground_state": {"method": "r²SCAN", "program": "our DFT code", "energy_above_hull_meV_per_atom": 5, "band_gap_eV": 0.0, "band_gap_with_spin_orbit_eV": 0.0, "magnetic_order": "ferrimagnetic"}, "repeats": [{"of": "relaxation and ground state", "report": ["Where the record gives no value, any figure that this repeat has for it isn't a value either.", "VASP relaxed Sr₂GdIrO₆ again in r²SCAN, from our DFT code's structure but with its own starting spins, with VASP's own PAW files and energies of the elements. Our DFT code's values are in brackets.", "It has space group C2/m, with a = 9.978 Å (9.979 Å), b = 5.809 Å (5.809 Å), c = 5.890 Å (5.892 Å), β = 124.88° (124.91°), and no atom shifted by more than 0.003 Å within the cell.", "Formation energy: −2.564 eV per atom (−2.553).", "Volume: 14.00 Å³ per atom (14.00).", "Gap in HSE06: 0.69 eV (0.77).", "Gap in r²SCAN: 0.00 eV (0.00).", "Net moment: 5.00 μB per formula unit (5.00).", "Largest site moment: 6.81 μB (6.81).", "Magnetism: ferrimagnetic, with a net moment of 5.00 μB per formula unit (μ₀M = 0.416 T). Spins are opposed in all of the Gd–Ir pairs at 4.09 Å and in all at 4.14 Å. The moments within atomic spheres, whose radii are about 0.4 of each atom's shortest bond and so grow with it, are Gd 6.81, Ir −0.86, O1 −0.14, O2 −0.11 μB.", "This is the lowest state found from nine collinear starts. On the structure relaxed from parallel spins, rougher runs with fewer k-points give the states these energies in meV per Gd or Ir atom, by the share of pairs that are opposed: this order (none of Ir–Ir at 5.77 Å, none at 5.87 Å and all of Gd–Ir at 4.10 Å), −37; half of Ir–Ir at 5.77 Å, half at 5.87 Å and all of Gd–Ir at 4.10 Å, −4.5; all of Ir–Ir at 5.77 Å, none at 5.87 Å and half of Gd–Ir at 4.10 Å, −2.6; parallel, 0. With each relaxed and with the full k-points, this state lies 38 meV per Gd or Ir atom below parallel spins. The list leaves out further states, from −0.9 up.", "For the gap, VASP ran HSE06 on a coarse k-mesh. Its gap is corrected by the change in our DFT code's from that mesh to the ground state's, which is +0.02 eV."], "run_times": {"this_calculation": ["The learned potential PET-OMat, finite-difference Hessian to precondition DFT's relaxation, 5 runs: from 9 s to 18 s (both of those: 10 atoms) on 4 vCPUs, summing to 64 s.", "Our DFT code, HSE06 single point with band energies (10 atoms, 16 k-points, bands at 3 k-points, spin-polarised): 30 s on 16 vCPUs (Intel Xeon)."]}}], "notes_on_the_results": {"notes": ["Both edges belong to the majority spin.", "HSE06 can hold up moments and open a false gap in a compound of a 4d or 5d metal that is really a metal, as many ruthenates and molybdates are.", "The structure was relaxed as a metal's, since r²SCAN leaves it no gap.", "The remaining notes are on the crystal's structure and ground state.", "The crystal lies 5 meV per atom above another structure of this formula, one built by analogy with a form of Sr₂TbIrO₆, in space group P2_1/c.", "Spin–orbit coupling takes the ground state's density of states at the Fermi level from 0.30 to 0.23 per eV per atom.", "By the formula's charges, its Ir has four 5d electrons, and in an octahedron spin–orbit coupling usually leaves such an ion with no moment (J = 0). So the real crystal may well have no moments on Ir, and no order of them. In our tests K₂OsBr₆ and Ba₂YIrO₆ kept their moments even with the coupling, though both are really non-magnetic (Warzanowski et al., doi:10.1103/PhysRevB.108.125120, 2023; and Hammerath et al., arXiv:1707.06027, 2017)."]}, "run_times": {"this_property": ["Our DFT code, HSE06 single point with band energies, 3 runs (10 atoms, 5×5×5 k-mesh, spin-polarised): from 87 s (bands at 14 k-points) to 1.9 min (bands at 13 k-points) on 16 vCPUs (AMD EPYC), summing to 4.9 min.", "Our DFT code, PBEsol+U single point, 6 runs (10 atoms, 16 k-points, spin-polarised): 4 to 8 s each on 4 vCPUs, summing to 35 s.", "Our DFT code, PBEsol+U search for the lowest filling of the orbitals (10 atoms, 16 k-points, spin-polarised, light settings): 27 s on 4 vCPUs (AMD EPYC).", "Our DFT code, HSE06 single point with band energies (10 atoms, 5×5×5 k-mesh, bands at 13 k-points, spin-polarised): 7.6 min on 16 vCPUs (AMD EPYC).", "Together these used 3.4 vCPU-hours."]}}